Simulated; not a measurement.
{"defect": "a dangling bond on Ge, backed by two Ge and one O", "passivant": "H", "place": "0.8 Å into the Ge from interface 1, the upper (001) face of Ge under Al₂O₃", "stack": "Al₂O₃ on Ge(001)", "series": ["one dangling bond's passivants (at H102, a dangling bond on Ge, backed by two Ge and one O) in a stack of Al₂O₃ on Ge(001), by the passivant", "H on the dangling bonds in a stack of Al₂O₃ on Ge(001)"], "model": "The clean cell has 242 atoms and is 11.4 × 11.4 Å in the plane. It repeats 17 Å of Ge and 13 Å of amorphous Al₂O₃, with no vacuum. The cell is a periodic stack of 17 Å of Ge(001), at its own r²SCAN lattice in the plane, and 13 Å of amorphous Al₂O₃, of about 3.1 g/cm³. The channel's two faces have 25 Ge–O and 4 Ge–H bonds, and 2 Ge–Ge between their own atoms. The film has just enough oxygen to close every shell. The learned potentials NEP89 and PET-MAD melted the film and cooled it over about 140 ps, with restraints that kept the faces' chosen bonds, the layers and a small dipole, and kept it from crystallising. It was chosen from several such quenches for a clean gap and a weak field in the channel, in r²SCAN. r²SCAN made and undid 12 defects in it, to let it settle, and relaxed its atoms and its period. A real interface has many local structures, and this is only one model. ", "method": "Plane-wave PAW DFT in our DFT code, with waves that fade out about a cutoff of 510 eV and end at 561, the one k-point (¼, ¼, ¼) and 0.01 eV of Gaussian smearing. The meta-GGA r²SCAN and the screened hybrid HSE06 each relaxed all the atoms, at a fixed lattice. The learned potential PET-MAD, which knows no charge, relaxed 11 starts of the bare defect and 13 with the passivant, and proposed their forms. Rough neutral single points, and then the relaxed states' orbitals, suggested which charges could be stable with the Fermi level between about -1.6 and 2.5 eV on HSE06's scale below. No charge past ±4 was tried, nor past ±2 in a cell that differs from the clean one only by an O atom or an added H. r²SCAN relaxed the likeliest forms, and any that were built by rule, with the charge +1, 0 or −1 when bare and 0 with the passivant. In each charge that the passivated one held, it also relaxed any new form among the lowest two that another learned potential found from those forms and 32 or more distortions. HSE06 relaxed the lowest of them, and further starts. Each charge's lowest state was then solved again with a free spin and a search for lower electronic states. A charge counts only if it stays at the defect, and its periodic images are removed by this study's own solution of Komsa and Pasquarello's model for layered dielectrics. The single points are only of the charges that HSE06 holds. So small a cell can't show a shallow level. A layer's band edges are calculated apart, in the same functional on a k-mesh, and lined up by the potential at its inner atoms. They are the bulk material's, and lack a thin layer's confinement, though a monolayer's are those of the lone sheet. A crystal's have r²SCAN's shift from spin–orbit coupling, which nothing else has, and a glass's lie in the tails of its bands. No energy has vibrations or temperature.", "known_errors": "Against 10 measured activation energies of H₂'s reaction with dangling bonds and of the H's loss, with zero-point terms, HSE06 was 0.35 eV off on average (16% of their size). That missed our marks, but beat predicting no change between like cases. The others' mean misses were: HISS 0.36 eV (17%), r²SCAN 0.39 eV (18%). At the Si and Ge of a channel, its barriers counted from H₂ in the gas were on average 0.33 eV too low (21%), and its energies to free an H atom 0.48 eV too high (18%). Some of the measured barriers count from H₂ dissolved in the oxide, which could move that first error by 0.1 eV (6%) either way. Those are all in Si, SiGe, SiC or SiO₂, and no other material's, passivant's or step's energy was checked. r²SCAN's anharmonic X–H stretches were on average 2.6% from 12 measured ones, some of them on free surfaces. That failed our check, as it did no better between like cases than predicting no change. Against 10 measured levels of dangling bonds at Si and SiC under SiO₂, HSE06 was 0.58 eV off on average (28% of the gap). That failed our check, as it did no better between like cases than predicting no change. On Si its +1/0 levels were on average 0.31 eV too low (28%), and its 0/−1 levels 0.13 eV too high (12%). On SiC those of a C adatom over a second-layer C, which may not be the measured centre, were 2.01 eV too high (62%). Against 46 measured levels of main-group defects in bulk crystals, placed in the middle of such stacks' channels, HSE06 gave a value for 43, and was 0.13 eV off on average (7% of the gap). That missed our marks, but beat predicting no change between like cases. Against 24 measured levels of transition metals placed likewise, HSE06 was 0.18 eV off on average (13% of the gap). That passed our check. Against 9 measured levels in insulators, which are less surely assigned, HSE06 gave a value for 7, and was 0.54 eV off on average (8% of the insulator's calculated gap), mostly too low. That missed our marks, but beat predicting no change between like cases. Against 36 measured valence offsets at insulators, HSE06 was 0.73 eV off on average (36% of their size), mostly too low. That missed our marks, but beat predicting no change between like cases. HSE06's isotropic hyperfine couplings were a median of 22% from 9 measured ones. That missed our marks, but beat predicting no change between like cases. This stack's HSE06 barrier for holes from Ge into amorphous Al₂O₃, as a mean over its interfaces, is 0.90 eV (28%) under one laboratory's measurement. A 4×4 k-mesh moved r²SCAN's formation energies of seven defects by up to 0.03 eV (about 1%) in a stack on Si that is 12 Å wide, and a Si vacancy's by 0.18 eV (about 5%) in one of 11 Å. The search for forms had one round unless the method says two, and it can miss a lower one, above all in a glass. After one round, a harder search put some charge over 0.1 eV lower in r²SCAN in 18 of 70 random defects, by 0.55 eV on average (19% of those formation energies) and up to 1.3. After two, a third round did so in 8 of 50 others, by 0.47 eV on average (23% of those formation energies) and up to 1.0. A state with fewer than two unpaired electrons had our DFT code's light search for lower electronic states, and its standard one lowered none of 180 such states. In 139 defects, VASP's r²SCAN levels on the same structures differed by 0.02 eV on average (0.8% of the first layer's HSE06 gap). In 73 cases drawn at random, a wider search from another seed found a passivated form over 0.1 eV lower in r²SCAN for 21, by up to 3.44 eV (74% of its binding energy). In 69 cases, VASP's r²SCAN binding energy on the same structures differed by 0.03 eV on average (0.5%).", "notes": ["The passivated site is the clean stack's own, which was built round this H.", "In each charge the search preferred forms in which the passivant stays as a cap on that atom. One with other bonds can be lower.", "The lone interstitial: In HSE06's charge +1 it brings the new bonds Ge35–H243 and Ge44–H243. In HSE06's charge −1 it brings the new bond Ge35–H243.", "Bare: At a level outside the gap of Ge, one of the two charges would in time give its carrier to those bands. It stays at the defect here, since this thin cell's gap is wider or its own atoms hold it.", "With the passivant: No other charge was run, as no form had an orbital at the defect that could take one in that range. This cell can't show a shallow level."], "conventions": "Edges, levels and orbitals count from each functional's own valence edge of Ge, where that layer comes nearest to the bare defect, though a lone interstitial inside that layer counts from the edge at its own place. A built-in field makes that edge vary with depth, which moves any energy that changes the charge. A binding energy is what it takes to remove the passivant, and a reaction energy is negative where passivation gives energy off. An energy at an edge or at mid-gap has the Fermi level there in Ge, and each defect in its lowest held charge. Atoms keep their numbers in the clean stack, added ones follow those, and z runs across the layers. Each near atom is at its periodic image nearest the defect, so a bond may cross the cell's edge. An IAO charge is an atom's charge in our DFT code's intrinsic atomic orbitals.", "band_edges_eV": {"HSE06": {"Ge": {"valence": 0.0, "conduction": 0.67}, "amorphous Al₂O₃": {"valence": -2.28, "conduction": 3.16}}, "HISS": {"Ge": {"valence": 0.0, "conduction": 0.93}, "amorphous Al₂O₃": {"valence": -2.7, "conduction": 3.81}}, "TASK": {"Ge": {"valence": 0.0, "conduction": 0.73}, "amorphous Al₂O₃": {"valence": -1.81, "conduction": 4.3}}, "r²SCAN": {"Ge": {"valence": 0.0, "conduction": 0.26}, "amorphous Al₂O₃": {"valence": -1.65, "conduction": 2.72}}, "G₀W₀ from HSE06, in the bulk crystal, on HSE06's scale, with no like correction to the defect's levels": {"known_error": "G₀W₀'s edges aren't shown to be better than the hybrids'.", "Ge": {"valence": -0.51, "conduction": 0.27}}}, "binding_energy_eV": {"against a free H atom": {"with both in charge 0": {"HSE06": 3.1, "HISS": 3.2, "r²SCAN": 3.12}, "at the valence edge": {"HSE06": 3.1, "HISS": 3.2, "r²SCAN": 3.02}, "at mid-gap": {"HSE06": 2.87, "HISS": 3.05, "r²SCAN": 2.89}, "at the conduction edge": {"HSE06": 2.53, "HISS": 2.58, "r²SCAN": 2.76}}, "against interstitial H, as found at one place 6.8 Å into the Ge": {"at the valence edge, where HSE06 gives that the charge +1": {"HSE06": 2.07, "r²SCAN": 2.05}, "at mid-gap, where HSE06 gives that the charge +1": {"HSE06": 2.17, "r²SCAN": 2.05}, "at the conduction edge, where HSE06 gives that the charge −1": {"HSE06": 1.54, "r²SCAN": 1.87}}}, "reaction_energy_at_mid-gap_eV": {"exchanging atoms with H₂ molecules": {"HSE06": -0.6, "HISS": -0.78, "r²SCAN": -0.56}}, "effect on the gap of Ge": {"bare, it has a deep level in the gap; with the passivant, it is neutral across the gap": ["HSE06", "HISS"], "bare, it has the charge −1 across the gap, as a fixed charge or an ionised acceptor; with the passivant, it is neutral across the gap": ["r²SCAN"]}, "lowest_held_charges_as_the_Fermi_level_rises_through_that_gap": {"bare": {"HSE06": ["0", "−1"], "HISS": ["0", "−1"], "TASK": ["−1"], "r²SCAN": ["−1"]}, "passivated": {"HSE06": ["0"], "HISS": ["0"], "r²SCAN": ["0"]}}, "charge_transition_levels_eV": {"bare": {"+1/0": {"HSE06": -0.36, "HISS": -0.29, "TASK": -0.64}, "0/−1": {"HSE06": 0.1, "HISS": 0.31, "TASK": -0.12, "r²SCAN": -0.1}}, "passivated": "No deep level was found."}, "agreement_of_the_functionals": {"spread_of_the_binding_energy_at_mid-gap": "0.18 eV, or 6% of HSE06's binding energy", "all_give_the_reaction_with_the_elements_one_sign": true, "all_give_one_effect_on_the_gap": false}, "bare_at_mid-gap_in_HSE06": [{"charge": "−1", "net_spin_moment_mu_B": 0, "atoms": [{"atom": "Ge91", "bonds_angstrom": {"O99": 2.01, "Ge88": 2.457, "Ge81": 2.457}, "bond_angles_degrees": [98.0, 99.0, 107.8], "iao_charge": 0.19, "iao_charge_in_the_clean_stack": 0.47}], "largest_move_of_a_host_atom_angstrom": {"within 5 Å": 0.41, "beyond": 0.03}, "localised_orbitals": [{"eV": -0.27, "spin": "both", "filling": 1.0, "share_on_the_near_atoms": 0.66, "largest_shares": {"Ge91": 0.29, "Ge88": 0.09, "Ge81": 0.07}}], "included_correction_for_periodic_images_eV": 0.06}], "passivated_in_HSE06": [{"charge": "0", "net_spin_moment_mu_B": 0, "atoms": [{"atom": "Ge91", "bonds_angstrom": {"H102": 1.54, "O99": 1.877, "Ge81": 2.414, "Ge88": 2.414}, "bond_angles_degrees": [98.3, 105.3, 108.4, 109.7, 110.8, 121.8], "iao_charge": 0.47, "iao_charge_in_the_clean_stack": 0.47}, {"atom": "H102", "bonds_angstrom": {"Ge91": 1.54}, "iao_charge": -0.04, "iao_charge_in_the_clean_stack": -0.04}], "distances_across_the_defect_angstrom": {"Ge91–H102": 1.54}, "largest_move_of_a_host_atom_angstrom": {"within 5 Å": 0.0, "beyond": 0.01}, "included_correction_for_periodic_images_eV": 0.0, "near_atoms_angstrom": {"Ge91": [0.36, 0.34, -0.59], "H102": [-0.36, -0.34, 0.59], "O99": [1.45, 1.51, 0.4], "Al133": [0.93, 1.19, 2.17], "Ge88": [-1.22, 1.76, -1.73], "Ge81": [1.74, -1.24, -1.78], "O198": [1.63, -0.47, 2.38], "O182": [-0.66, 0.64, 2.91], "O223": [0.0, -2.5, 2.56], "Al237": [1.78, -2.41, 2.15], "Al161": [-0.21, -0.98, 3.61], "Ge92": [2.72, 2.8, -0.26], "Ge73": [0.14, -2.69, -2.96], "Ge80": [-2.58, 0.23, -3.09], "O97": [1.71, -3.65, 0.66], "Ge76": [3.12, 0.22, -3.17], "Ge75": [0.21, 3.22, -3.06], "O105": [-2.71, -3.22, 1.63], "Al199": [-1.55, -3.34, 3.12]}}], "hydrogen's_vibrations_in_r²SCAN": {"charge": "0", "stretches_with_only_that_bond's_atoms_moving_per_cm": [{"bond": "Ge91–H102", "length_angstrom": 1.539, "with_H": {"harmonic": 2078, "anharmonic_fundamental": 2014}, "with_D": {"harmonic": 1480, "anharmonic_fundamental": 1447}}], "harmonic_modes_of_its_H_with_all_other_atoms_held_per_cm": [608, 727, 2066], "their_zero_point_energy_eV": {"H": 0.211, "D": 0.149}}, "higher_forms_with_the_passivant": {"charge 0": {"r²SCAN": [{"eV_higher": 0.94, "net_spin_moment_mu_B": 0, "new_bonds_angstrom": {"O103–Al133": 1.92}, "broken_bonds_angstrom": {"Al133–O182": 3.23, "Al160–O234": 2.82, "Al161–O198": 2.68}}]}}, "run_times": ["r²SCAN relaxation in our DFT code, 38 runs (241 to 243 atoms): 102 to 1,484 s each on 16 vCPUs (AMD EPYC, AMD EPYC 9755, AMD EPYC 9R45, Intel Xeon, Intel Xeon 6975P-C).", "search of the defect's forms with the learned potential PET-MAD, 4 runs (241 to 243 atoms): 167 to 363 s each on 16 vCPUs (AMD EPYC, Intel Xeon).", "r²SCAN single point with a search for lower states in our DFT code, 7 runs (241 to 243 atoms): 150 to 596 s each on 16 vCPUs (AMD EPYC, Intel Xeon, Intel Xeon 6975P-C).", "r²SCAN rough single points on the proposed forms in our DFT code, 7 runs (241 to 243 atoms): 32 to 465 s each on 16 vCPUs (AMD EPYC, Intel Xeon, Intel Xeon 6975P-C).", "HSE06 relaxation in our DFT code, 6 runs (242 to 243 atoms): 231 to 2,843 s each on 32 vCPUs (AMD EPYC, AMD EPYC 9755, Intel Xeon).", "HSE06 single point with a search for lower states in our DFT code (242 atoms): 51 s on one H100.", "HSE06 relaxation in our DFT code, 3 runs (241 atoms): 19 to 28 s each on one H100.", "HSE06 single point with a search for lower states in our DFT code, 3 runs (241 atoms): 44 to 47 s each on one H200.", "HISS single point with a search for lower states in our DFT code, 2 runs (241 atoms): 62 to 65 s each on one H100.", "HISS single point with a search for lower states in our DFT code, 2 runs (241 to 242 atoms): 70 to 83 s each on one H200.", "TASK single point with a search for lower states in our DFT code, 4 runs (241 to 242 atoms): 160 to 473 s each on 16 vCPUs (AMD EPYC).", "relaxations with a learned potential, and not DFT, 7 runs (242 to 243 atoms): 5 to 7 s each on one shared H100.", "HSE06 single point with a search for lower states in our DFT code, 4 runs (242 to 243 atoms): 871 to 4,383 s each on 32 vCPUs (AMD EPYC, AMD EPYC 9755, Intel Xeon).", "HISS single point with a search for lower states in our DFT code (242 atoms): 1,007 s on 32 vCPUs (AMD EPYC).", "r²SCAN displacements of hydrogen in our DFT code (242 atoms): 889 s on 16 vCPUs (Intel Xeon)."]}